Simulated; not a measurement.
{"property": "adsorption energy", "adsorbate": "Zr(OEt)4", "adsorbate_name": "tetraethoxozirconium", "adsorbate_formula": "C8H20O4Zr", "surface": "α-cristobalite SiO₂(101) with 4.9 single silanols per nm²", "series": ["Adsorption of compounds of Zr on α-cristobalite SiO₂(101) with 4.9 single silanols per nm², changing the ligands", "Adsorption of the compounds M(OEt)4 on α-cristobalite SiO₂(101) with 4.9 single silanols per nm², changing the central atom M", "Adsorption of Zr(OEt)4 on the metals, nitrides and oxides that meet in selective deposition, changing the surface"], "definition": "The energy of the slab with one adsorbate, less those of the relaxed clean slab and the free adsorbate, so that a negative one means binding. It has no zero-point, thermal or spin–orbit term.", "method": "Plane-wave PAW DFT, with a dipole correction and Gaussian smearing of 0.01 eV, extrapolated to none. r²SCAN+rVV10 relaxed the slabs at a cutoff of 570 eV with the Γ point. rev-vdW-DF2, RPBE-D3, HSE06-D3 and ωB97M-V are self-consistent single points on those structures, at 510 eV (570 for ωB97M-V). D3 is the dftd3 library's, with zero damping for RPBE and Becke–Johnson damping for HSE06. The free adsorbate is in a box, at Γ, relaxed from a conformer that the learned potential OrbMol chose. The DFT code's cutoffs are the middle of a smooth edge, and its single points have its search for lower electronic states. The slab's runs have no spin, and that with the adsorbate was tested for a magnetic state.", "slab": "The slab was cut from the bulk crystal, with two sheets of tetrahedra. Its lowest layers are held at the bulk's places, and their cut bonds are capped with H. Its top was annealed with the learned potential PET-MAD-S 1.6, and r²SCAN+rVV10 then chose among several forms. Its cell has 64 O, 32 Si and 16 H, and one adsorbate on one side, which is 0.61 per nm².", "search": "The learned potential PET-MAD with D3 and another learned potential proposed poses from 240 starts and 48 further moves. DFT took a few steps in 11 trials, and went on to relax 6. The search was for the whole molecule, and didn't look for its reactions, whose products may lie much lower. DFT also started from the structure that was found for Hf(OEt)4 on the same slab, with its metal replaced. Starts were put in contact, so a barrier may lie between the gas and a structure here.", "known_errors": "Against 14 measured energies of small molecules on hydroxylated silica, r²SCAN+rVV10 failed our check. It missed them by 0.51 eV on average (95% of their mean), mostly binding too strongly, and changes between like cases by 0.30 eV (326%). The other methods' errors in the energies were 83% in rev-vdW-DF2, 78% in RPBE-D3, 101% in HSE06-D3 and 93% in ωB97M-V. All but one of those cases set a powder against the best site of a small patch of glass, which has deep hollows and strained Si. They leave out additions across a Si–O bond, by a rule made after the first results. On quartz, the one crystal, r²SCAN+rVV10's error was 5%. None of those adsorbates had Zr. In 76 adsorptions of molecules on silicon and, less often, its oxide and nitride, mostly weak ones, the mean differences from our values corrected to CCSD(T) were 8% (0.05 eV) for r²SCAN+rVV10, 10% for rev-vdW-DF2, 12% for ωB97M-V, 15% for RPBE-D3 and 17% for HSE06-D3. In 70 random cases, two searches that were at least as thorough as this one differed by over 0.05 eV in five (by up to 1.2 eV, or about 50%), and in a sixth only one of them found a minimum with the molecule whole. So a lower structure is missed in a few per cent or more. In 25 cases, 1.3 to 2 times the area moved the energy by 0.02 eV on average (1%), and 0.19 at most. In 27 cases on nine crystalline faces, a slab half as thick again moved it by 0.01 eV on average (1%) and 0.08 at most, but on rutile TiO₂(110) the thickness moved it by up to 0.3 eV (12%).", "notes": ["The energies count from a single molecule, but its vapour can be largely dimers or larger clusters, from which it would bind less strongly."], "adsorption_energy_eV": {"r²SCAN+rVV10": -1.77, "rev-vdW-DF2": -1.45, "RPBE-D3": -1.24, "HSE06-D3": -1.63, "ωB97M-V": -1.66}, "agreement": "The 5 functionals agree on the sign. They span 0.53 eV, or 30% of r²SCAN+rVV10's value.", "log10_of_the_desorption_rate_per_s": {"about": "Only an estimate, which takes the binding energy for the barrier. Its prefactor of 1e16 per second is assumed, and could be off by two or three powers of ten. Each 0.1 eV of error in the energy is about another, and r²SCAN+rVV10 mostly binds too strongly, so the true rate is probably higher, and may lie outside the range. A reaction may come first.", "150 °C": {"r²SCAN+rVV10": -5, "range_over_the_functionals": [-5, 1]}, "300 °C": {"r²SCAN+rVV10": 0, "range_over_the_functionals": [0, 5]}}, "in_r²SCAN+rVV10": {"geometry": {"about": "A bond here is a distance within 0.4 Å of the sum of two covalent radii, or 0.3 Å with H.", "binding": "Its Zr is bonded to 1 H and 2 O of the surface. It accepts 3 hydrogen bonds.", "bonds_to_the_surface": {"adsorbate Zr (which had bonds to 4 O) to surface O (which had bonds to 1 H and 1 Si)": {"ang": [2.38, 2.45], "bond_index_ICOBI": [0.24, 0.21]}, "adsorbate Zr (which had bonds to 4 O) to surface H (which had bonds to 1 O)": {"ang": [2.35], "bond_index_ICOBI": [0.02]}}, "hydrogen_bonds_ang": [{"surface O–H···O": 1.54}, {"surface O–H···O": 1.64}, {"surface O–H···O": 1.68}], "height_of_its_lowest_O_over_the_outermost_O_ang": 1.03, "its_most_changed_bonds_free_and_adsorbed_ang": {"Zr–O": [[1.935, 2.201], [1.935, 2.011], [1.935, 1.914], [1.935, 1.929]], "C–O": [[1.398, 1.434], [1.398, 1.424], [1.398, 1.405], [1.398, 1.402]]}, "largest_move_in_the_slab_but_for_H_ang": {"O": 0.47}, "shortest_distance_to_its_periodic_images_ang": 4.18}, "parts_of_the_energy_eV": {"straining_the_slab": 0.81, "straining_the_adsorbate": 1.33, "between_its_periodic_images_without_the_slab": -0.01, "joining_the_two_in_those_shapes": -3.9}, "rVV10's_term_within_the_whole_eV": -0.72, "bader_charges_e": {"net_on_the_adsorbate's_atoms": 0.11, "at_its_closest_bonds_before_and_after": {"surface O (which had bonds to 1 H and 1 Si)": [-1.45, -1.45], "adsorbate Zr (which had bonds to 4 O)": [2.62, 2.65], "surface H (which had bonds to 1 O)": [0.62, 0.64]}}, "dipole_of_the_free_adsorbate_debye": 0.02, "shift_of_the_vacuum_level_on_adsorption_eV": -0.25, "other_relaxed_structures": [{"binding": "Its Zr is bonded to 1 O of the surface. It accepts 2 hydrogen bonds.", "closest_bonds": ["adsorbate Zr (which had bonds to 4 O) to surface O (which had bonds to 1 H and 1 Si), 2.43 Å"], "energy_from_the_same_zero_eV": -1.54}, {"binding": "It is split into C6H16O4Zr (with OH from the slab, bonded to the surface's O) and C2H5O (bonded to the surface's Si). Within the adsorbate 1 Zr–O bond opened. Within the slab 1 Si–O bond opened.", "energy_from_the_same_zero_eV": -1.24}], "structure": {"about": "In Å, from the slab's nearest atom, with z along the outward normal.", "cell_ang": [[12.857, 0.0, 0.0], [-2.052, 12.692, 0.0], [0.0, 0.0, 32.0]], "adsorbate": ["Zr 1.03 1.55 1.43", "C 3.16 4.41 1.77", "C 1.93 4.61 0.90", "O 1.03 3.50 0.94", "H 3.79 5.29 1.70", "H 2.87 4.25 2.81", "H 3.74 3.55 1.44", "H 1.39 5.50 1.21", "H 2.24 4.77 -0.14", "C 0.10 -2.68 1.51", "C 0.94 -1.50 1.95", "O 1.14 -0.57 0.88", "H 0.58 -3.22 0.69", "H -0.88 -2.35 1.17", "H -0.04 -3.38 2.34", "H 1.93 -1.84 2.30", "H 0.46 -0.99 2.79", "C 4.56 0.39 2.40", "C 3.59 1.02 3.39", "O 2.39 1.38 2.77", "H 4.11 -0.49 1.92", "H 4.85 1.10 1.63", "H 5.47 0.06 2.91", "H 4.04 1.91 3.84", "H 3.37 0.32 4.20", "C -2.79 2.19 1.68", "C -2.02 1.13 2.43", "O -0.64 1.38 2.40", "H -2.61 3.18 2.11", "H -2.49 2.21 0.63", "H -3.87 1.99 1.72", "H -2.34 1.09 3.48", "H -2.21 0.14 1.99"], "nearest_atoms_of_the_slab": ["H 0.00 0.00 0.00", "H 2.18 -1.40 -0.08", "H -0.35 4.21 0.31", "O 2.74 1.45 -0.21", "H 3.20 0.60 -0.10", "O -0.39 0.85 -0.44", "H -3.38 4.36 -0.16", "O 1.70 3.06 -1.97", "O 2.95 -1.85 -0.54", "O -1.07 4.72 -0.14", "O 0.49 6.47 -1.48", "O 3.01 6.56 -2.20", "O -1.17 -3.16 -1.55", "O 4.29 3.19 -1.52", "O -3.67 2.38 -2.12", "O -4.27 4.43 -0.52", "Si 3.02 2.21 -1.66", "O 1.34 -3.07 -2.35", "H 5.99 -2.29 0.06", "O 4.74 7.54 -0.46", "Si -0.75 5.43 -1.56", "O 0.02 -0.86 -2.30", "O 6.64 -1.60 -0.08", "Si -0.13 -2.44 -2.56", "Si 1.55 7.22 -2.44", "O -2.75 -4.88 -0.19", "O -2.36 0.17 -2.20", "Si 2.83 -2.58 -1.98"]}}, "orbital_levels_from_the_vacuum_eV": {"about": "A thin slab's edges differ from a thick crystal's, and may be those of either face. An empty level within 1.2 eV of the vacuum is left out.", "r²SCAN+rVV10": {"clean_slab_over_the_whole_zone": {"highest_filled": -8.31, "lowest_empty": -1.59}, "free_adsorbate": {"highest_filled": -6.2}, "with_the_adsorbate_on_the_mesh": {"highest_filled": -6.49, "lowest_empty": -1.27, "shares_of_those_on_the_adsorbate": [0.98, 0.15]}}, "HSE06": {"clean_slab_over_the_whole_zone": {"highest_filled": -9.17, "lowest_empty": -1.4}, "free_adsorbate": {"highest_filled": -7.0}, "with_the_adsorbate_on_the_mesh": {"highest_filled": -7.28, "shares_of_those_on_the_adsorbate": [0.98]}}}, "runs_below": "They are those on the slab with its adsorbate, and any that ran out of memory. The references' had like inputs, and are left out with their warnings. The first steps were stopped after six on purpose, which the DFT code can call a failure.", "run_times": ["relaxations with a learned potential, and not DFT (145 atoms): 57 s on one shared H100.", "search for poses with the learned potential PET-MAD-S 1.6.0 and D3 (145 atoms): 2,649 s on 16 vCPUs (AMD EPYC).", "r²SCAN+rVV10 first steps from several poses in the DFT code, 3 runs (145 atoms): 195 to 636 s each on 8 vCPUs (AMD EPYC).", "r²SCAN+rVV10 relaxation, 6 runs (145 atoms): 440 to 780 s each on 8 vCPUs (AMD EPYC, Intel Xeon).", "run in the DFT code that needed more memory, 4 runs: 129 to 583 s each on 8 vCPUs (AMD EPYC, Intel Xeon).", "r²SCAN+rVV10 single point, 3 runs (145 atoms): 137 to 215 s each on 16 vCPUs (AMD EPYC, Intel Xeon).", "rev-vdW-DF2 and RPBE single points (145 atoms): 44 s on 8 vCPUs (AMD EPYC).", "HSE06 single point (145 atoms): 300 s on 8 vCPUs (AMD EPYC).", "ωB97M-V single point (145 atoms): 458 s on 16 vCPUs (AMD EPYC)."]}